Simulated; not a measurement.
{"material": "Nb₂AlC on AlGaN₂(0001)", "family": "contacts to nitride semiconductors", "design": {"semiconductor": "AlGaN2", "face": "(0001)", "contact": "Nb2AlC"}, "name": "Nb₂AlC on AlGaN₂(0001)", "semiconductor": "AlGaN2", "semiconductor_face": "(0001)", "contact": "Nb2AlC", "contact_structure": "MAX phase", "contact_space_group": "P6_3/mmc", "spin": "none, so any magnetic order is left out", "terminating_element": null, "segregated_element": null, "method": "Periodic cells of alternating semiconductor and contact, each with two interfaces and its own orientation of the contact, which takes the strain. The learned potential PET-MAD chose each cell's endings and arrangement. Our DFT code then relaxed all but the semiconductor's middle in r²SCAN (PAW, 480 eV). A barrier joins r²SCAN's Fermi level to the bulk's HSE06 band edges through the electrostatic potential in that middle, with spin–orbit coupling in the valence edge. It is the named face's, and the interface energy is the mean of that face's and the opposite one's. The interface energy is against the bulk semiconductor and the strained contact, whose strain energy is the learned potential's, at the chemical potentials given, which are in the middle of any range that is left free, and against the pure element for any added atoms. That with no reservoir has each cell at the potentials that favour it least, of those that the two crystals allow with the difference between the two mixed elements held as given. A relaxation has settled once its forces are under 0.12 eV/Å and the next step promises under 0.03 eV, or once they are under 0.35 eV/Å and two steps have gained under 0.03 eV.", "check_against_measurements": {"summary": "This method failed its comparison with measurements on such contacts. Against published electron barriers of 13 contacts on GaN and AlN, it was 1.16 eV off (root mean square), though studies of n-type and p-type layers differ by more than that among themselves. Within one study, the difference between two contacts was 1.00 eV off, which is worse than the 0.42 eV of predicting none. AlGaN₂, BN, most compounds and interface energies are unchecked. That comparison came before the search was made to favour stoichiometric faces, and a rerun of most of its cases was still worse than predicting none. The calculated gaps of GaN and AlN are 3.15 and 5.61 eV, against a measured 3.43 (Liu et al., MRS Proceedings) and 6.02 (Physical Review B 82, 075208, 2010). So these values are this method's, and aren't known to be a real contact's.", "properties": {}}, "notes": ["across this face the ordered alloy is a stack of pure planes, and each face is tried with only three of its four endings, so which parent compound's layer the contact meets, and a surplus of up to a plane, needn't be a preference", "on this polar face the barrier is rough, as the potential's slope in the semiconductor's middle is followed in a straight line to the face", "every interface is clean and at 0 K; the search lets the outer 3 to 4 Å of each crystal mix, which for a reactive metal can take up most or all of the contact, as that may be only 11 Å thick", "the search is short and can miss the lowest arrangement, and the barriers have no image lowering or band bending", "the k-mesh is shifted to leave out the zone's centre, so states at a band's very edge aren't sampled; a negative barrier means that the Fermi level lies in the band, and its size is rough", "VASP supplied the band edges' small steps from the k-mesh to the true extrema, and the spin–orbit shift", "the two mixed elements' chemical potentials differ as the energies of formation of AlN and GaN do, or as nearly as the contact allows", "in choosing the cells, any more or less N than a stoichiometric face has was priced at whichever end of the semiconductor's range of chemical potentials favours it least", "AlGaN₂ is an ordered crystal, which stands for the alloy with equal parts", "the search could add or remove outer atoms, so the element that meets the contact needn't be the one that usually ends this face"], "caution": "Some of these results are doubtful; see the notes after them.", "electron_barrier_eV": 2.48, "hole_barrier_eV": 1.71, "hse06_band_gap_eV": 4.18, "interface_energy_J_per_m2": -1.43, "interface_energy_with_no_reservoir_J_per_m2": -1.09, "values_are": "means over the cells", "cells_without_a_result": 0, "barrier_standard_error_eV": 0.27, "barrier_standard_error_is": "from the 0.27 eV by which such a contact's cells usually scatter", "chemical_potentials_against_the_elements_eV": {"Al": -2.14, "Ga": -0.18, "N": -1.11, "Nb": -0.09, "C": -0.18}, "cells": [{"contact_face": "(0001)", "contact_strains_percent": [1.3, 1.3], "area_angstrom2": 25.7, "formula": "C9Al18Ga12N27Nb18", "electron_barrier_eV": 2.48, "hole_barrier_eV": 1.71, "interface_energy_J_per_m2": -1.43, "rough_electron_barrier_at_the_opposite_face_eV": 1.57, "k_mesh": [6, 6, 1], "largest_force_eV_per_angstrom": 0.084, "relaxation_settled": true, "thickest_mixed_layer_angstrom": 0.0, "contact_atoms": 33, "contact_atoms_over_3.6_angstrom_from_the_semiconductors": 24, "structure_from_the_learned_potential": {"lattice_angstrom": [[0.0, 5.448, 0.0], [-4.718, -2.724, 0.0], [-1.589, -2.721, 39.913]], "species": ["Nb", "Nb", "Nb", "C", "C", "C", "Nb", "Nb", "Nb", "N", "N", "N", "Ga", "Ga", "Ga", "N", "N", "N", "Al", "Al", "Al", "N", "N", "N", "Ga", "Ga", "Ga", "N", "N", "N", "Al", "Al", "Al", "N", "N", "N", "Ga", "Ga", "Ga", "N", "N", "N", "Al", "Al", "Al", "N", "N", "N", "Ga", "Ga", "Ga", "N", "N", "N", "Al", "Al", "Al", "N", "N", "N", "Nb", "Nb", "Nb", "C", "C", "C", "Nb", "Nb", "Nb", "Al", "Al", "Al", "Nb", "Nb", "Nb", "C", "C", "C", "Nb", "Nb", "Nb", "Al", "Al", "Al"], "cartesian_positions_angstrom": [[0.006, 1.808, -15.084], [-1.566, -0.916, -15.084], [-3.139, 1.808, -15.084], [0.007, 3.624, -13.836], [-3.139, -1.824, -13.836], [-1.566, 0.9, -13.836], [-3.137, -0.009, -12.613], [-1.564, 2.715, -12.613], [0.008, -0.009, -12.613], [-3.144, -0.002, -10.52], [0.002, 5.446, -10.52], [-1.571, 2.722, -10.52], [0.002, 1.813, -9.847], [-3.144, 1.813, -9.847], [-1.571, 4.537, -9.847], [0.001, 1.815, -7.906], [-3.145, 1.815, -7.906], [-1.572, -0.909, -7.906], [-1.572, 2.723, -7.311], [0.0, 5.447, -7.311], [-3.145, -0.001, -7.311], [-3.146, 0.0, -5.433], [-0.001, 0.0, -5.433], [-1.574, 2.724, -5.433], [-4.719, -0.907, -4.751], [-1.573, 4.541, -4.751], [-3.146, 1.817, -4.751], [-4.718, -0.908, -2.798], [-1.573, 4.54, -2.798], [-3.145, 1.816, -2.798], [-3.145, 0.0, -2.226], [0.0, 0.0, -2.226], [-1.573, 2.724, -2.226], [-3.145, 0.0, -0.334], [0.0, 0.0, -0.334], [-1.573, 2.724, -0.334], [-4.718, -0.908, 0.334], [-1.573, 4.54, 0.334], [-3.145, 1.816, 0.334], [-4.718, -0.908, 2.3], [-1.573, 4.54, 2.3], [-3.145, 1.816, 2.3], [-3.145, 0.0, 2.872], [0.0, 0.0, 2.872], [-1.573, 2.724, 2.872], [-3.146, 0.001, 4.77], [-0.001, 0.001, 4.77], [-1.574, 2.725, 4.77], [-4.719, -0.907, 5.428], [-1.574, 4.541, 5.428], [-3.146, 1.817, 5.428], [-0.001, 1.816, 7.393], [-3.146, 1.816, 7.393], [-1.573, -0.908, 7.393], [-3.147, 0.0, 7.962], [-0.001, 0.0, 7.962], [-1.574, 2.724, 7.962], [-3.147, -0.002, 9.847], [-1.574, 2.722, 9.847], [-0.002, -0.002, 9.847], [-0.003, 1.816, 10.97], [-3.148, 1.816, 10.971], [-1.576, -0.908, 10.971], [-3.152, -1.817, 12.292], [-0.007, 3.631, 12.292], [-1.58, 0.907, 12.292], [-1.58, 2.721, 13.463], [-3.153, -0.003, 13.463], [-0.007, -0.003, 13.463], [-3.153, 1.814, 15.703], [-0.008, 1.814, 15.703], [-1.58, -0.91, 15.703], [-1.578, 2.718, 17.919], [-3.15, -0.006, 17.919], [-0.005, 5.442, 17.919], [-3.151, 3.626, 19.144], [-0.006, 3.626, 19.144], [-1.579, 0.902, 19.144], [-3.15, 1.81, 20.368], [-0.004, 1.81, 20.368], [-1.577, 4.534, 20.368], [-1.583, 2.718, 22.594], [-3.155, -0.006, 22.594], [-0.01, -0.006, 22.594]]}, "structure_relaxed_in_r2scan": {"lattice_angstrom": [[0.0, 5.448, 0.0], [-4.718, -2.724, 0.0], [-1.567, -2.731, 39.877]], "species": ["Nb", "Nb", "Nb", "C", "C", "C", "Nb", "Nb", "Nb", "N", "N", "N", "Ga", "Ga", "Ga", "N", "N", "N", "Al", "Al", "Al", "N", "N", "N", "Ga", "Ga", "Ga", "N", "N", "N", "Al", "Al", "Al", "N", "N", "N", "Ga", "Ga", "Ga", "N", "N", "N", "Al", "Al", "Al", "N", "N", "N", "Ga", "Ga", "Ga", "N", "N", "N", "Al", "Al", "Al", "N", "N", "N", "Nb", "Nb", "Nb", "C", "C", "C", "Nb", "Nb", "Nb", "Al", "Al", "Al", "Nb", "Nb", "Nb", "C", "C", "C", "Nb", "Nb", "Nb", "Al", "Al", "Al"], "cartesian_positions_angstrom": [[-0.01, 1.821, -15.06], [-1.582, -0.903, -15.06], [-3.155, 1.821, -15.06], [-0.005, 3.635, -13.816], [-3.151, -1.813, -13.816], [-1.578, 0.911, -13.816], [-3.146, 0.0, -12.632], [-1.573, 2.724, -12.632], [-0.0, 0.0, -12.632], [-3.142, -0.002, -10.505], [0.004, 5.446, -10.505], [-1.569, 2.722, -10.505], [0.004, 1.814, -9.86], [-3.142, 1.814, -9.86], [-1.569, 4.538, -9.86], [0.001, 1.815, -7.892], [-3.144, 1.816, -7.892], [-1.572, -0.909, -7.892], [-1.572, 2.724, -7.316], [0.001, 5.448, -7.316], [-3.145, -0.0, -7.316], [-3.145, -0.0, -5.424], [0.0, -0.0, -5.424], [-1.572, 2.724, -5.424], [-4.718, -0.908, -4.758], [-1.572, 4.54, -4.758], [-3.145, 1.816, -4.758], [-4.718, -0.908, -2.798], [-1.573, 4.54, -2.798], [-3.145, 1.816, -2.798], [-3.145, 0.0, -2.226], [0.0, 0.0, -2.226], [-1.573, 2.724, -2.226], [-3.145, 0.0, -0.334], [0.0, 0.0, -0.334], [-1.573, 2.724, -0.334], [-4.718, -0.908, 0.334], [-1.573, 4.54, 0.334], [-3.145, 1.816, 0.334], [-4.718, -0.908, 2.3], [-1.573, 4.54, 2.3], [-3.145, 1.816, 2.3], [-3.145, 0.0, 2.872], [0.0, 0.0, 2.872], [-1.573, 2.724, 2.872], [-3.146, -0.0, 4.76], [-0.001, -0.0, 4.76], [-1.573, 2.724, 4.76], [-4.719, -0.908, 5.432], [-1.574, 4.54, 5.432], [-3.146, 1.816, 5.432], [-0.001, 1.816, 7.387], [-3.147, 1.816, 7.387], [-1.574, -0.909, 7.387], [-3.147, -0.0, 7.971], [-0.002, -0.0, 7.971], [-1.574, 2.723, 7.971], [-3.148, -0.0, 9.848], [-1.576, 2.724, 9.848], [-0.003, -0.0, 9.848], [0.006, 1.81, 10.977], [-3.139, 1.81, 10.977], [-1.567, -0.914, 10.977], [-3.146, -1.818, 12.262], [-0.001, 3.63, 12.262], [-1.574, 0.906, 12.262], [-1.576, 2.723, 13.456], [-3.149, -0.001, 13.456], [-0.003, -0.001, 13.456], [-3.15, 1.815, 15.692], [-0.004, 1.815, 15.692], [-1.577, -0.909, 15.692], [-1.574, 2.721, 17.91], [-3.147, -0.003, 17.91], [-0.001, 5.445, 17.91], [-3.151, 3.631, 19.136], [-0.005, 3.631, 19.136], [-1.578, 0.907, 19.136], [-3.156, 1.818, 20.362], [-0.01, 1.818, 20.362], [-1.583, 4.542, 20.362], [-1.577, 2.723, 22.576], [-3.15, -0.001, 22.576], [-0.004, -0.001, 22.576]]}}], "notes_on_the_results": {"notes": ["a negative interface energy may mean that the two crystals gain by reacting, or may come from where a free chemical potential was put in its range. The barrier is that of the arrangements found, and another search could give a different one", "the search could add or remove atoms at the chemical potentials given, as if from a reservoir, and the interface energy includes what that gained; had the two crystals been their only source, with pure elements left over or the alloy's proportions shifted, the same cells would give −1.09 J/m², or less if those elements reacted in turn"]}, "run_times": ["structure search with the learned potential PET-MAD, 2 runs (84 to 225 atoms): 537 to 1,211 s each on 16 vCPUs (AMD EPYC).", "r²SCAN relaxation in our DFT code (84 atoms): 134 s on 16 vCPUs (AMD EPYC).", "r²SCAN single point in our DFT code (84 atoms): 239 s on 16 vCPUs (AMD EPYC)."]}